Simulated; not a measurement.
{"formula": "CsCaTmBr6", "space_group": "P312", "property": "refractive index and optical absorption", "method": {"name": "r²SCAN+rVV10 by independent particles, moved to HSE06's gap, without excitons, local fields, phonons or spin–orbit coupling", "program": "our DFT code", "known_error": "We have no test with 4f electrons held in the core, and in our tests on 54 other crystals with direct gaps over 1.2 eV, it missed the refractive index measured below the gap by 3% on average."}, "notes": ["The 4f electrons of Tm are held in the core, so every transition from or to them is missing, and the real crystal can absorb light below these onsets.", "The onsets rest on HSE06's gap, which is too narrow in such halides, and leave out excitons, which lower a real edge and so take back part of that error. In our tests on five, that gap lay from 1.5 eV under the measured edge of absorption to 0.3 above it.", "The remaining notes are on the crystal's structure and ground state.", "Tm is calculated as trivalent, with its 4f electrons held in the core, so their moment and levels are left out. Its PAW file is pslibrary's, regenerated with an added f projector that was set by agreement with VASP.", "Tm's empty 4f level may really lie below the conduction band, and narrow the gap.", "The gap in r²SCAN+rVV10 is usually too narrow, unless a real 4f level lies inside it."], "values": {"refractive_index_at_long_wavelengths": 1.69, "electronic_permittivity": 2.85, "refractive_index_at_589_nm": 1.72, "birefringence_at_long_wavelengths": 0.003, "birefringence_at_589_nm": 0.004, "abbe_number": 34, "onset_of_direct_absorption_at_1_per_μm_eV": 6.14, "onset_above_band_gap_eV": 0.05, "onset_of_direct_absorption_at_10_per_μm_eV": 6.24, "direct_absorption_at_589_nm_per_μm": 0, "efficiency_of_an_ideal_solar_cell_0.5_μm_thick_by_direct_absorption_percent": 0.0}, "structure": {"cell": {"a": 7.32, "c": 7.775}, "sites": [["Cs", "1a", 0, 0, 0], ["Ca", "1d", "1/3", "2/3", 0.5], ["Tm", "1f", "2/3", "1/3", 0.5], ["Br", "6l", 0.3812, 0.0128, 0.7083]], "relaxed_in": "r²SCAN+rVV10", "starting_structure": "a calculated one from the Alexandria database"}, "ground_state": {"method": "r²SCAN+rVV10", "program": "our DFT code", "energy_above_hull_meV_per_atom": 31, "magnetic_order_without_4f_moments": "none"}, "notes_on_the_results": {"notes": ["Every transition is moved up by 0.76 eV, which makes the least direct gap 6.10 eV, as in HSE06. That is also its band gap, to within 0.02 eV.", "The transition across r²SCAN+rVV10's least direct gap, at M, is weak: its Kane energy 2|p|²/m is 0.08 eV, as a mean over polarisations (0.05 across c and 0.14 along c). The first transition at that point whose mean Kane energy is 1 eV or more lies 0.32 eV higher.", "The polarisations' onsets lie close together: their spread, from where one reaches 1 per μm to where all do, is 0.02 eV.", "Up to 13 eV, the mean ε₂, smoothed by 0.1 eV, has peaks of 4.9 at 6.6 eV, 3.4 at 7.6 eV and 4.5 at 9.0 eV."]}, "run_times": {"this_property": ["Our DFT code, HSE06 single point with band energies (9 atoms, 3×3×3 k-mesh, bands at 6 k-points): 1.7 min on 16 vCPUs (Intel Xeon).", "Our DFT code, r²SCAN+rVV10 single point with independent-particle optics (9 atoms, 4×4×4 k-mesh, 107 bands, k·p interpolation between the k-points): 66 s on 4 vCPUs (Intel Xeon).", "Our DFT code, r²SCAN+rVV10 single point with independent-particle optics (9 atoms, 4×4×4 k-mesh, 1 k-point for the optics, 42 empty bands): 31 s on 4 vCPUs (Intel Xeon).", "Together these used 33 vCPU-minutes."]}}